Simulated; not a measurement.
{"formula": "BaSn2O3", "space_group": "Cmcm", "property": "lattice thermal conductivity", "of": {"temperature_K": 600}, "method": {"name": "the phonons' Boltzmann equation with three-phonon, four-phonon and isotope scattering, and wave-like tunnelling between branches, on forces from r²SCAN", "program": "The DFT code, phono3py 4.13 and FourPhonon 1.3, with our own scripts for the force constants", "known_error": "In our tests near 300 K, some in PBEsol, crystals that were too anharmonic for this method or had imaginary modes came out at 0.3 to 4 times the measured value."}, "notes": ["The crystal is taken as perfectly ordered, and any mixing of its elements on one kind of site, as in a solid solution, would usually lower the conductivity, and greatly if their masses differ widely.", "An element's sites are numbered in the order in which the structure lists them.", "Wavevectors q are in the reciprocal axes of the conventional cell. After ≡ comes the shortest equivalent one.", "The values leave out spin–orbit coupling."], "caution": "Some of these results are doubtful; see the notes after them.", "values": {"conductivity_W_per_m_K": null}, "structure": {"cell": {"a": 6.272, "b": 9.735, "c": 8.184}, "sites": [["Ba", "4c", 0, -0.0011, 0.25], ["Sn", "8f", 0, 0.3369, 0.5047], ["O", "4c", 0, 0.7068, 0.25], ["O", "8e", 0.2829, 0, 0]], "relaxed_in": "r²SCAN", "starting_structure": "a calculated one from the Open Quantum Materials Database"}, "ground_state": {"method": "r²SCAN", "program": "dft", "energy_above_hull_meV_per_atom": 88, "magnetic_order": "none"}, "notes_on_the_results": {"notes": ["The conductivity isn't settled, since at 600 K the calculated widths of its phonons are on average 14.4% of their frequencies, and we trust this perturbation theory only up to 8%. Without four-phonon scattering, whose calculated rates are unsure once they are so high, the mean width would be 9.4%. The fitted force constants give no imaginary phonon.", "The solution itself came to 0.82 W/(m K), as a mean over directions. That and the figures below may be far off, and count as no values. In our tests, crystals that were too anharmonic mostly came out at 0.4 to 0.9 times their measured conductivities, but CuI at 4 times. The force constants were fitted to the forces in 118 randomly displaced supercells, with Born charges found by perturbation theory with r²SCAN.", "By direction, the solution came to 0.80 W/(m K) along a, 0.58 along b and 1.08 along c.", "The heat capacity is 1.91 MJ/(m³ K). In displacements as large as classical thermal motion's, the cubic forces are 29% of the harmonic ones. The strongest bonds set that figure, which says little of a loosely held atom. Over all the modes, most of which carry little heat, the phonons' widths are on average 14.4% of their frequencies, and would be 9.4% without four-phonon scattering. Four-phonon collisions make 29% of the scattering of those that carry the heat.", "Half of the heat is carried by phonons below 49 cm⁻¹, and nine tenths below 453, in a spectrum that reaches 677 and whose widest gap runs from 362 to 397. Half is carried by free paths of over 2.0 nm, in modes that hold 3.0% of the heat capacity. Half is carried by phonons that are faster than 1.8 km/s, and half by those that live longer than 1.5 ps. These medians follow whichever modes still carry the heat, so more scattering can raise them.", "By frequency, in steps of 100 cm⁻¹ from zero, the shares of the heat are 70, 7, 4, 4, 9 and 3%, with 2% above 600. By branch, counted from the lowest at each wavevector, the first 6 carry 10, 26, 16, 3, 4 and 2%, and the other 30 together 39%.", "These are the 8 modes with the largest shares of the heat on this mesh of 630 wavevectors, each with its number of equivalent wavevectors, its frequency, speed and lifetime, and their joint share: branch 3 at q = (0, 0, 1/7), ×2, 23 cm⁻¹, 3.8 km/s, 20 ps, 4.9%; branch 2 at q = (1/9, 0, 0), ×2, 14 cm⁻¹, 2.4 km/s, 23 ps, 2.3%; branch 2 at q = (0, 1/5, 0), ×2, 12 cm⁻¹, 1.8 km/s, 30 ps, 2.0%; branch 2 at q = (0, 0, 1/7), ×2, 14 cm⁻¹, 2.4 km/s, 20 ps, 1.9%; branch 3 at q = (0, 1/5, 1/7), ×4, 30 cm⁻¹, 3.1 km/s, 5.6 ps, 1.7%; branch 3 at q = (1/9, 0, 1/7), ×4, 33 cm⁻¹, 3.6 km/s, 4.1 ps, 1.6%; branch 2 at q = (0, 1/5, 1/7), ×4, 21 cm⁻¹, 2.3 km/s, 7.7 ps, 1.4%; branch 1 at q = (0, 0, 1/7), ×2, 11 cm⁻¹, 1.8 km/s, 24 ps, 1.3%. The modes nearest Γ also stand for the longer waves that the mesh misses, so their shares, and those of the lowest frequencies, depend on the mesh. The four-phonon rates are sampled at random, so the lifetime and share of a mode that is scattered mostly that way can be far off.", "It would be 37% higher without four-phonon scattering, the same with one isotope of each element, and 1% lower by relaxation times, which treat every collision as resisting the flow. Tunnelling between modes gives 36% of it, or 0.30 W/(m K), which is left out of the shares of the heat above. Our own correction for the longest sound waves, which phono3py's mesh samples poorly, gives 6% of the conductivity. In grains of 100 nm, whose walls scatter every phonon, it is 0.77 W/(m K), or 94% as much. That includes 0.30 W/(m K) of tunnelling, which was calculated again with the walls' scattering added to the modes' widths. Of the heat in those grains, tunnelling aside, half is carried below 55 cm⁻¹ and nine tenths below 462, and the lowest three branches carry 47%. With tunnelling, the conductivity within such a grain is 0.77 W/(m K) along a, 0.55 along b and 1.00 along c. Tunnelling isn't calculated again for the mean values without four-phonon scattering and with one isotope of each element, but is held at 0.30 W/(m K).", "By the fitted force constants, the lowest optical mode at Γ is 46 cm⁻¹, moving the atoms mostly along b, with 81% of its kinetic energy on Sn and 15% on O (14% on O2); and the lowest mode of the waves that double the cell, at the zone-boundary point q = (1, 0, 0) ≡ (0, 1, 0), is 16 cm⁻¹, moving the atoms mostly along a, with 52% of its kinetic energy on Ba and 40% on O (31% on O1). Under 40 cm⁻¹ the fit can be off by tens of cm⁻¹, and can hide a weak instability. A mode can be low because its atoms are heavy, so these shares needn't show which atom is held most loosely.", "At 600 K its phonons are strongly damped. Heat then also shifts their frequencies, which is left out, and can change the value by a third or more.", "A separate calculation of its harmonic spectrum, by frozen waves, found no imaginary mode at its own wavevectors.", "The remaining notes are on the crystal's structure and ground state.", "Another structure of this formula, one from OQMD in space group C2/c, lies 5 meV per atom below the crystal.", "At its size, the gap in r²SCAN is typically 20 to 40% too narrow, by our tests, and can be under half the real one."]}, "run_times": {"this_property": ["Drawing of randomly displaced supercells: 4 s on 4 vCPUs (Intel Xeon).", "r²SCAN single point, 110 runs: from 8 s (48 atoms, 6 k-points) to 32 s (60 atoms, 18 k-points) on 16 vCPUs (AMD EPYC), summing to 25 min.", "r²SCAN single point, 12 runs (36 atoms): from 16 s to 27 s (both of those: 2×2×2 k-mesh) on 4 vCPUs (AMD EPYC), summing to 4.2 min.", "r²SCAN DFPT permittivity and Born charges with their ground state (12 atoms, 96 k-points, 700-point k-mesh for the density and further k-points of its own for the field's response): 1.8 min on 16 vCPUs (AMD EPYC).", "phono3py and FourPhonon, phonon Boltzmann transport with three-phonon scattering and randomly sampled four-phonon processes, after a fit of force constants to given forces (12 atoms, 630 three-phonon q-points): 3.4 min on 16 vCPUs (Intel Xeon).", "Together these used 8.4 vCPU-hours."]}}